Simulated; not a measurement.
{"formula": "Lu(TeO3)Br", "space_group": "Pnma", "property": "electric field gradients and quadrupole couplings", "method": {"name": "r²SCAN", "program": "dft", "known_error": "In our tests on 74 crystals, 83 quadrupole couplings of various elements lay typically 10% from the measured ones, and within 25% four times in five, though small ones can be far off."}, "notes": ["The gradients are for atoms at rest. Vzz is the tensor's principal value of largest size. A coupling is the size of eQVzz/h, for the isotope's tabulated quadrupole moment Q (Stone, IAEA, INDC(NDS)-0833, 2021). A site's number counts its element's sites in the structure's order.", "Spin–orbit coupling is left out, which can move the gradients at and beside Lu and Te. In our tests it moved some heavy elements' by next to nothing, and Bi's in Bi₂Se₃ by over half.", "The remaining notes are on the crystal's structure and ground state.", "The gap in r²SCAN is typically 20 to 30% too narrow, by our tests."], "values": {"sites": {"Lu": {"Vzz_1e21_V_per_m2": -22.8, "asymmetry": 0.25, "isotope": "175Lu", "quadrupole_coupling_size_MHz": 1925, "highest_NQR_line_MHz": 410}, "Te": {"Vzz_1e21_V_per_m2": -45.7, "asymmetry": 0.32}, "Br": {"Vzz_1e21_V_per_m2": 8.66, "asymmetry": 0.2, "Vzz_axis": "at 13° to its shortest bond (to Lu)", "isotope": "79Br", "quadrupole_coupling_size_MHz": 64.6, "highest_NQR_line_MHz": 32.5}, "O1": {"Vzz_1e21_V_per_m2": 9.98, "asymmetry": 0.08, "isotope": "17O", "quadrupole_coupling_size_MHz": 6.18, "highest_NQR_line_MHz": 1.85}, "O2": {"Vzz_1e21_V_per_m2": 9.96, "asymmetry": 0.07, "isotope": "17O", "quadrupole_coupling_size_MHz": 6.16, "highest_NQR_line_MHz": 1.85}}}, "structure": {"cell": {"a": 7.509, "b": 6.811, "c": 9.184}, "sites": [["Lu", "4c", 0.0919, 0.25, 0.0255], ["Te", "4c", 0.1919, 0.25, 0.6333], ["Br", "4c", 0.4367, 0.25, 0.1845], ["O", "4c", 0.2449, 0.25, 0.8304], ["O", "8d", 0.1369, 0.5651, 0.0693]], "relaxed_in": "r²SCAN", "starting_structure": "a guess, made by putting other elements into another crystal's structure, and relaxing or resizing it with learned potentials"}, "ground_state": {"method": "r²SCAN", "program": "dft", "energy_above_hull_meV_per_atom": 0, "magnetic_order": "none"}, "notes_on_the_results": {"notes": ["By Löwdin's projections, Br's p orbital along the axis of Vzz holds 1.77 electrons, and the two across it 1.87 each on average. These counts move charge from anions to cations, so they compare only between sites with like neighbours, and to about 0.03 electron. In our tests an imbalance of under 0.2 electron followed the gradient poorly."]}, "run_times": {"this_property": ["r²SCAN single point with electric field gradients (24 atoms, 96 k-points): 19 s on 16 vCPUs (Intel Xeon).", "r²SCAN single point (24 atoms, 96 k-points): 28 s on 16 vCPUs (Intel Xeon).", "Together these used 13 vCPU-minutes."]}}